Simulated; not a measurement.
{"material": "amorphous Nb₅₅Ti₂₄Hf₂₁ oxide", "family": "optical oxide films and glasses", "design": {"base": "Nb", "second": "Hf", "second_percent": 21, "third": "Ti", "third_percent": 24, "fourth": null, "fourth_percent": 0}, "nominal_atomic_percent": {"Hf": 6.41, "Nb": 16.79, "O": 69.47, "Ti": 7.33}, "method": "One cell of this glass, which learned potentials quenched from the melt and DFT then relaxed. One cell's values scatter about the glass's. Springs kept the hot anions from pairing. So fast a quench leaves more disorder than a real glass has, and the composition may really crystallise or unmix. VASP then calculated the cells in r²SCAN+rVV10 at one k-point, without spin. A cell counts as relaxed if no force is over 0.15 eV/Å. A learned potential proposes how the ions follow a strain or a field, and directions in which it slides are pinned. That can leave one cell's modulus a fifth too high. The moduli are Voigt's averages, an upper bound. Neighbours are counted within 1.32 times the cation's usual distance to its three nearest anions, and their means are over the cations. The mean bond length averages each kind of bond's median. The formation energy is from the elements' crystals and molecules, whose runs had their own cutoff and k-meshes, with no correction. The electrons' responses are plain r²SCAN's. The spectrum is of independent electrons on a finer mesh, with the empty bands raised by HSE06's shift. Tauc's line is fitted where α is 30,000 to 200,000 per cm, and no gap is given where it ends well below the cells' lowest transitions. The index is at 633 nm, from ε∞ in a finite field, with that spectrum's dispersion.", "check_against_measurements": {"summary": "Against measurements on dense films and bulk glasses of oxides and oxynitrides, this method's mean error, and its root-mean-square error in a change, were: density 1% low and 5% (45 cases); Young's modulus 18% low and 21% (29 cases); index 1% high and 3% (34 cases); dielectric constant κ 3% low and 37% (76 cases); Tauc gap 13% low and 23% (31 cases, and 1 with no value). Over amorphous materials of all sorts, they were 1% high and 2% for 50 bond lengths, and 1% high and 13% for 53 coordination numbers. No formation energy or thermal conductivity was compared.", "properties": {"density": {"bar": "met", "least_change_taken_as_resolved": "12%"}, "Young's modulus": {"bar": "missed, with an error in a change of 21% (23% among films), against a bar of 11% and 64% for predicting no change", "least_change_taken_as_resolved": "26%"}, "refractive index": {"bar": "missed, with an error in a change of 4.1% among films, against a bar of 3.5% and 19% for predicting no change", "least_change_taken_as_resolved": "7%"}, "dielectric constant κ": {"bar": "missed, with an error in a change of 37% (45% among films), against a bar of 15% and 90% for predicting no change", "least_change_taken_as_resolved": "57%"}, "Tauc gap": {"bar": "missed, with an error in a change of 23%, against a bar of 9% and 39% for predicting no change", "least_change_taken_as_resolved": "26%"}, "mean bond length": {"bar": "missed, with an error in a change of 2.7% among films, against a bar of 2% and 22% for predicting no change", "least_change_taken_as_resolved": "4%"}, "mean coordination number": {"bar": "missed, with an error in a change of 13% (15% among films), against a bar of 10% and 69% for predicting no change", "least_change_taken_as_resolved": "17%"}}}, "atoms_in_the_cell": {"Hf": 6, "Nb": 18, "O": 71, "Ti": 7}, "density_g_per_cm3": 5.126, "youngs_modulus_gpa": 61.755, "mean_coordination": 5.645, "mean_bond_length_angstrom": 1.977, "formation_energy_ev_per_atom": -3.092, "bulk_modulus_gpa": 58.53, "shear_modulus_gpa": 23.319, "failures": [], "structure_from_the_learned_potential": {"cubic_cell_side_angstrom": 11.105, "positions_angstrom": {"Hf": [[7.845, 2.672, 6.998], [11.037, 4.007, 6.239], [7.604, 5.934, 6.609], [2.155, 1.116, 7.379], [2.058, 0.95, 10.75], [7.079, 10.387, 6.94]], "Nb": [[11.102, 1.534, 2.577], [4.525, 6.764, 5.039], [9.352, 4.828, 9.396], [7.1, 5.833, 3.117], [10.26, 0.516, 5.44], [10.123, 0.341, 8.694], [6.104, 5.803, 10.892], [0.513, 5.34, 2.698], [9.039, 3.471, 1.363], [5.178, 3.552, 5.576], [6.36, 9.367, 10.261], [8.278, 8.35, 4.388], [3.3, 9.577, 1.114], [3.016, 9.427, 5.871], [3.841, 3.355, 9.902], [5.535, 9.737, 3.742], [9.7, 8.336, 9.053], [3.434, 1.605, 4.195]], "O": [[0.536, 0.876, 0.968], [5.859, 5.586, 9.091], [7.811, 8.523, 6.149], [10.339, 8.567, 1.469], [8.012, 7.389, 2.351], [8.956, 4.264, 6.282], [3.229, 7.508, 1.027], [1.33, 8.803, 5.594], [4.606, 0.349, 3.527], [0.844, 0.905, 9.064], [6.008, 5.241, 4.595], [2.075, 4.993, 1.749], [7.926, 5.457, 0.151], [3.87, 2.22, 6.103], [7.619, 2.677, 0.451], [1.869, 1.893, 3.303], [10.287, 7.842, 7.313], [8.018, 4.277, 2.807], [1.909, 9.613, 2.395], [4.472, 9.471, 10.414], [8.438, 6.304, 8.355], [5.793, 6.834, 6.736], [6.078, 7.712, 4.105], [3.354, 7.519, 6.532], [10.739, 9.691, 9.626], [6.017, 7.574, 0.018], [2.632, 0.178, 5.464], [3.842, 8.686, 4.322], [1.463, 7.894, 8.616], [3.257, 1.607, 9.024], [8.841, 10.024, 8.121], [9.261, 1.716, 2.154], [10.954, 10.989, 3.69], [7.002, 1.061, 8.009], [0.324, 11.059, 6.79], [5.444, 10.129, 5.736], [9.66, 1.665, 7.279], [8.268, 8.518, 10.511], [6.312, 9.269, 8.468], [0.826, 7.189, 3.132], [10.494, 2.22, 4.786], [3.914, 7.317, 9.083], [7.371, 9.872, 3.545], [1.294, 2.687, 6.745], [3.652, 6.157, 3.549], [0.396, 4.695, 4.375], [9.128, 1.119, 9.943], [6.441, 4.253, 6.983], [4.424, 3.162, 3.813], [4.331, 4.884, 0.101], [2.088, 9.822, 10.602], [4.028, 5.136, 6.11], [10.044, 8.749, 4.295], [3.44, 0.331, 0.958], [8.474, 0.063, 5.604], [10.963, 3.438, 2.17], [10.679, 4.396, 8.306], [6.758, 0.042, 10.679], [0.913, 5.751, 6.578], [10.034, 5.778, 1.698], [8.094, 3.422, 8.959], [3.053, 10.064, 7.762], [5.572, 2.643, 9.95], [10.014, 3.864, 10.891], [8.347, 6.408, 4.717], [10.119, 6.789, 10.237], [3.455, 4.539, 8.558], [5.666, 5.758, 1.914], [5.038, 9.388, 1.951], [6.602, 2.326, 5.433], [2.492, 2.87, 11.097]], "Ti": [[0.928, 7.438, 6.939], [4.431, 6.082, 7.925], [0.284, 8.881, 2.926], [7.195, 1.739, 10.02], [2.9, 8.853, 9.202], [3.632, 5.931, 1.663], [9.248, 7.281, 0.813]]}}, "structure_relaxed_by_dft": {"cubic_cell_side_angstrom": 11.093, "positions_angstrom": {"Hf": [[7.828, 2.709, 7.009], [11.011, 3.997, 6.215], [7.599, 5.984, 6.586], [2.157, 1.109, 7.376], [2.05, 0.939, 10.733], [7.074, 10.354, 6.964]], "Nb": [[11.07, 1.521, 2.585], [4.538, 6.781, 5.026], [9.361, 4.84, 9.381], [7.109, 5.853, 3.118], [10.25, 0.508, 5.448], [10.103, 0.336, 8.683], [6.123, 5.767, 10.883], [0.525, 5.317, 2.692], [9.045, 3.496, 1.361], [5.168, 3.56, 5.589], [6.343, 9.346, 10.28], [8.274, 8.376, 4.414], [3.295, 9.557, 1.113], [3.022, 9.422, 5.848], [3.83, 3.355, 9.904], [5.543, 9.754, 3.725], [9.741, 8.311, 9.053], [3.422, 1.617, 4.193]], "O": [[0.545, 0.87, 0.974], [5.819, 5.582, 9.094], [7.773, 8.437, 6.187], [10.363, 8.556, 1.482], [8.025, 7.403, 2.359], [8.938, 4.296, 6.28], [3.225, 7.492, 1.009], [1.333, 8.8, 5.53], [4.605, 0.358, 3.519], [0.832, 0.924, 9.048], [6.033, 5.264, 4.62], [2.077, 4.981, 1.723], [7.962, 5.467, 0.154], [3.862, 2.229, 6.117], [7.614, 2.71, 0.434], [1.85, 1.896, 3.319], [10.212, 7.836, 7.257], [8.037, 4.297, 2.816], [1.921, 9.584, 2.416], [4.456, 9.444, 10.404], [8.416, 6.3, 8.36], [5.762, 6.829, 6.744], [6.103, 7.716, 4.097], [3.362, 7.533, 6.509], [10.734, 9.712, 9.627], [6.028, 7.546, 0.002], [2.636, 0.186, 5.46], [3.856, 8.684, 4.298], [1.364, 7.908, 8.574], [3.26, 1.597, 9.021], [8.838, 9.995, 8.126], [9.241, 1.716, 2.13], [10.949, 10.972, 3.698], [7.015, 1.053, 7.996], [0.329, 11.023, 6.794], [5.443, 10.102, 5.732], [9.636, 1.656, 7.227], [8.301, 8.496, 10.507], [6.311, 9.237, 8.486], [0.836, 7.162, 3.159], [10.429, 2.215, 4.75], [3.846, 7.299, 9.073], [7.38, 9.868, 3.505], [1.266, 2.657, 6.706], [3.674, 6.128, 3.547], [0.433, 4.657, 4.371], [9.118, 1.133, 9.932], [6.417, 4.278, 6.989], [4.416, 3.18, 3.826], [4.335, 4.861, 0.116], [2.072, 9.8, 10.59], [4.004, 5.144, 6.102], [10.045, 8.73, 4.326], [3.436, 0.321, 0.961], [8.493, 11.015, 5.591], [10.949, 3.436, 2.167], [10.691, 4.404, 8.288], [6.751, 0.04, 10.685], [0.884, 5.771, 6.529], [10.04, 5.782, 1.699], [8.085, 3.436, 8.956], [3.028, 10.04, 7.75], [5.568, 2.648, 9.935], [10.023, 3.867, 10.877], [8.375, 6.425, 4.697], [10.143, 6.772, 10.224], [3.423, 4.524, 8.545], [5.683, 5.766, 1.902], [5.048, 9.371, 1.94], [6.588, 2.321, 5.45], [2.485, 2.858, 11.09]], "Ti": [[0.855, 7.462, 6.873], [4.39, 6.064, 7.906], [0.305, 8.859, 2.961], [7.187, 1.735, 10.026], [2.838, 8.823, 9.18], [3.632, 5.917, 1.655], [9.25, 7.291, 0.821]]}}, "run_times": ["melt and quench on the learned potential PET-MAD-S 1.6 (with VASP's single points, to correct its pressure), 6 runs (98 to 102 atoms): 9,614 to 14,317 s each on 4 vCPUs (AMD EPYC).", "r²SCAN+rVV10 relaxation in VASP, 6 runs (98 to 102 atoms): 704 to 7,485 s each on 16 vCPUs (AMD EPYC).", "r²SCAN response to a field in VASP, 4 runs (98 to 102 atoms): 1,943 to 2,990 s each on 16 vCPUs (AMD EPYC).", "r²SCAN+rVV10 force constants in VASP, 4 runs (98 to 102 atoms): 644 to 1,287 s each on 16 vCPUs (AMD EPYC, Intel Xeon).", "r²SCAN+rVV10 elastic constants in VASP, 6 runs (98 to 102 atoms): 925 to 5,746 s each on 16 vCPUs (AMD EPYC, Intel Xeon).", "HSE06 levels in VASP, 4 runs (98 to 102 atoms): 232 to 409 s each on 16 vCPUs (AMD EPYC, Intel Xeon).", "r²SCAN optical spectrum in VASP, 4 runs (98 to 102 atoms): 579 to 1,600 s each on 16 vCPUs (AMD EPYC, Intel Xeon)."]}